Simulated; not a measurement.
{"formula": "C6H4ClOTl", "space_group": "I-4", "property": "relaxed structure and formation energy", "method": {"name": "r²SCAN+rVV10", "program": "our DFT code", "known_error": "On molecular and organic crystals with hydrogen in our tests, none with a Hubbard U, it put 14 formation energies 0.1 eV per atom below their measured enthalpies, and made volumes 5% too small, on average. Its competing phases and elements may have used any of our builds. Put on one zero, their energies agreed within 0.13 meV per atom in nine of ten, but about one magnetic run in fifty ended in another state."}, "notes": ["The values with spin–orbit coupling rest on a further run, with no atom moved. All the others leave it out. In our tests on six compounds, our DFT code and VASP differed by 0.01 eV per atom on average in the coupling's effect on the formation energy.", "The hull is built from a list of measured and predicted phases of these elements, in the same method. Most of those were relaxed by a learned potential and then loosely by DFT, which in a few left the potential's cell as it was.", "Without spin–orbit coupling, which lowers free atoms of Tl, Pb, Bi and Po, the cohesive energy is too high.", "The formation energy leaves out zero-point energy, which matters with so much hydrogen.", "The cohesive energy is relative to free atoms, and not to free molecules.", "An organic compound can lie far above the hull and still keep, since its bonds change only over high barriers.", "The groups are judged by their atoms' distances, and leave out bonds to metals.", "A label such as H1 counts that element's sites, in the structure's order.", "The formation energy is relative to hcp Tl, H₂ molecules, graphite, O₂ molecules and Cl₂ molecules.", "Our list of phases has no other structure of this formula, so none was compared.", "In a crystal of molecules, the gap in r²SCAN+rVV10 was typically 35 to 45% narrower than by G₀W₀ in our tests.", "With spin–orbit coupling a gap in r²SCAN+rVV10 is usually too narrow, so it needn't be nearer the real one than the gap without."], "values": {"formation_energy_eV_per_atom": -0.188, "energy_above_hull_meV_per_atom": 294, "cohesive_energy_eV_per_atom": 4.97, "band_gap_eV": 2.96, "gap_is_direct": false, "least_direct_gap_eV": 3.05, "density_g_per_cm3": 3.21, "volume_Å3_per_atom": 13.22, "magnetic_order": "none", "formation_energy_with_spin_orbit_eV_per_atom": -0.176, "band_gap_with_spin_orbit_eV": 2.8, "least_direct_gap_with_spin_orbit_eV": 2.9, "covalent_groups_of_non_metals_per_formula_unit": {"C6H4ClO": 1}, "dimensions_of_bonding": 0, "is_polar": false, "nearest_neighbours_Å": {"H–C": 1.08, "C–O": 1.33, "C–C": 1.39, "C–Cl": 1.74, "Tl–O": 2.54}, "neighbours": {"Tl": "3 O (1 at 2.54 and 2 at 2.60 Å) [distorted TlO₃ trigonal pyramid]", "H1, H2, H3 and H4": "1 C at 1.08 Å", "C1, C2, C5 and C6": "1 H at 1.08 Å and 2 C at 1.39 to 1.41 Å (C–C–C 119 to 122°)", "C3": "1 O at 1.33 Å and 2 C at 1.41 Å", "C4": "2 C at 1.39 Å (121° apart) and 1 Cl at 1.74 Å", "O": "1 C at 1.33 Å and 3 Tl (1 at 2.54 and 2 at 2.60 Å)", "Cl": "1 C at 1.74 Å"}, "shortest_distances_of_other_pairs_Å": {"Tl–Tl": 3.99}, "lowest_mixture_of_other_formulas": [{"formula": "C", "share_of_atoms": 0.423}, {"formula": "H2O", "space_group": "R-3", "share_of_atoms": 0.231, "formation_energy_eV_per_atom": -1.067, "structure_is_from": "the Materials Project"}, {"formula": "CH4", "space_group": "I-43m", "share_of_atoms": 0.192, "formation_energy_eV_per_atom": -0.258, "structure_is_from": "the Materials Project"}, {"formula": "TlCl", "space_group": "Pm-3m", "share_of_atoms": 0.154, "formation_energy_eV_per_atom": -1.214, "structure_is_from": "the Materials Project"}], "energy_above_that_mixture_meV_per_atom": 294}, "structure": {"cell": {"a": 13.986, "c": 7.026}, "sites": [["Tl", "8g", 0.0486, 0.1355, 0.1993], ["H", "8g", 0.0336, 0.6113, 0.5595], ["H", "8g", 0.0758, 0.7533, 0.7481], ["H", "8g", 0.1387, 0.7899, 0.3215], ["H", "8g", 0.2197, 0.7512, 0.0121], ["C", "8g", 0.0042, 0.7472, 0.6899], ["C", "8g", 0.0191, 0.3334, 0.5849], ["C", "8g", 0.0634, 0.1806, 0.7284], ["C", "8g", 0.1113, 0.3428, 0.5133], ["C", "8g", 0.1559, 0.1926, 0.6525], ["C", "8g", 0.1798, 0.2729, 0.5463], ["O", "8g", 0.0408, 0.1052, 0.8348], ["Cl", "8g", 0.0557, 0.6404, 0.1185]], "relaxed_in": "r²SCAN+rVV10", "before_relaxation": {"source": "a measured one from the Crystallography Open Database", "space_group": "I-4", "cell": {"a": 14.168, "c": 7.057}, "sites": [["Tl", "8g", 0.0469, 0.1338, 0.1981], ["H", "8g", 0.0269, 0.6222, 0.5633], ["H", "8g", 0.0669, 0.7536, 0.7394], ["H", "8g", 0.146, 0.7995, 0.3207], ["H", "8g", 0.2228, 0.739, 0.0029], ["C", "8g", 0.0047, 0.7479, 0.6908], ["C", "8g", 0.0189, 0.3302, 0.5864], ["C", "8g", 0.0624, 0.1793, 0.7283], ["C", "8g", 0.1088, 0.3398, 0.5147], ["C", "8g", 0.1536, 0.1924, 0.6547], ["C", "8g", 0.1772, 0.2706, 0.5476], ["O", "8g", 0.0385, 0.1038, 0.8354], ["Cl", "8g", 0.0608, 0.638, 0.1191]]}}, "measured": ["Measured at 100 K: a = 14.168 Å and c = 7.057 Å (Akhbari and Morsali, CrystEngComm, 2012; COD 7207347). The relaxed volume is 3.0% smaller. In the measured cell, the relaxed fractional coordinates put every atom but H within 0.08 Å of its measured place, and every H within 0.19 Å. A measured place of H is often rough, above all where it was found with X-rays, which hardly see H and put it too near the atom that it is bonded to."], "notes_on_the_results": {"notes": ["DFT reaches this structure both by itself and after a learned potential has taken the relaxation's first steps. No distortion of lower symmetry was looked for, except any that an order of spins or orbitals brings, so the crystal may be unstable against one.", "Through its 3 O, Tl shares edges with 3 Tl. That count leaves out C and Cl.", "The strongest bonds, judged by their lengths, form separate Tl₄H₁₆C₂₄O₄Cl₄ groups, and the shortest contact between those is H–H at 2.51 Å. Between atoms other than H it is C–Cl at 3.44 Å.", "No moments survive from a start with parallel spins.", "The band gap is indirect, from Γ to the zone-boundary point k = (0.5, 0.5, 0.5). The least direct gap lies at the zone-boundary point k = (0.5, 0.5, 0.5). Here k is in the reciprocal axes of the conventional cell."]}, "run_times": {"relaxation_and_ground_state": ["The learned potential PET-MAD, first guess at the structure, which DFT may not use (52 atoms): 28 s on 4 vCPUs (AMD EPYC).", "Our DFT code, r²SCAN+rVV10 single point, 3 runs (52 atoms): from 8 s (3×3×3 k-mesh) to 21 s (24 k-points, spin-polarised) on 16 vCPUs (Intel Xeon), summing to 50 s.", "Our DFT code, r²SCAN+rVV10 relaxation, 4 runs (52 atoms): from 13 s (3×3×3 k-mesh, 3 steps) to 28 s (3×3×3 k-mesh, 11 steps) on 16 vCPUs, summing to 89 s.", "Our DFT code, r²SCAN+rVV10 single point with band energies, 3 runs (52 atoms, 24 k-points): from 29 s (bands at 39 k-points) to 31 s (bands at 31 k-points) on 16 vCPUs (Intel Xeon), summing to 90 s.", "Our DFT code, r²SCAN+rVV10+SOC single point with band energies, 2 runs (52 atoms, 3×3×3 k-mesh): 43 s (bands at 10 k-points) and 73 s (with a search for the band edges over many further k-points) on 16 vCPUs (Intel Xeon).", "Together these used 94 vCPU-minutes."]}}